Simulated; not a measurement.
{"material": "amorphous SiO₂/largely crystalline HfO₂ with an oxide layer of 50% Li and 50% Mg", "family": "dipole layers between amorphous silica and largely crystalline hafnia", "design": {"dopant": "Li", "codopant": "Mg", "share": 50}, "added_cations_1e14_per_cm2": {"Li": 3.63, "Mg": 3.63}, "method": "Learned potentials made this structure. NEP89 quenched the two films, and PET-MAD relaxed them, and then, with every mass set to 25 u, melted the middle of the stack at 5000 K, held it at 3200 K for 4.5 ps, cooled it to 1400 K in 9 ps and then to 100 K, and relaxed it. r²SCAN at 500 eV (PAW, Γ point, dipole correction) then relaxed it for up to 12 steps, towards 0.12 eV/Å. Atoms tagged 0 stayed where the potentials put them, and those tagged 2 moved as one body. The undoped stacks' and crystalline oxides' values were calculated beforehand in the DFT code, with the same PAW files. A threshold shift is the vacuum step of a blank, which is the same stack with a layer of HfO₂, less this stack's.", "check_against_measurements": "This method missed its check: for six elements, differences between mean shifts were 0.32 V off, where 0.25 was allowed and predicting no change gives 0.44. That supports a large change's direction, and not its size. The other quantities are unchecked. No measured shift was compared for Li.", "limits": "There is no silicon channel, gate metal or fixed charge, and the layer was put at the interface by hand. The potentials have no explicit long-range electrostatics. PET-MAD's energies favour large dipoles more than r²SCAN's do, so it probably exaggerates differences between layers. The slab's free faces can set its gap. The melt's height is fixed by an assumed volume for each oxide, which the added thickness mostly repeats.", "note": "This is one small glass. Its step scatters from glass to glass by 0.6 to 1.2 V, depending on the layer, so only the mean of many is a prediction. A state's shares are as the DFT code divides it among the atoms, and another division would give other shares.", "zero_of_the_shifts": "The blank only adds HfO₂ to HfO₂, which should shift nothing, yet its vacuum step lies 0.26 ± 0.05 V from that of the stack with no layer, for an unknown cause. So the zero of these shifts is unsure by about that much, and those from the blank were mostly more negative than the measured ones.", "threshold_shift_of_all_cells_V": {"mean": -0.678, "standard_error": 0.085, "cells": 128, "mean_from_the_stack_with_no_layer": -0.414}, "r2SCAN": {"vacuum_step_hafnia_less_silica_eV": -0.504, "slab_gap_eV": 4.405, "highest_filled_state_shares": {"Si": 0.0, "O": 0.96, "Hf": 0.04, "Li": 0.0, "Mg": 0.0}, "lowest_empty_state_shares": {"Si": 0.01, "O": 0.47, "Hf": 0.48, "Li": 0.01, "Mg": 0.02}, "threshold_shift_V": -0.348, "largest_force_left_eV_per_angstrom": 0.1, "dopants": {"Li": {"effective_coordination_number": 3.22, "oxygen_bond_angstrom": 1.994, "share_of_its_oxygens_on_Si": 0.91, "share_of_its_oxygens_on_Hf": 0.18}, "Mg": {"effective_coordination_number": 4.19, "oxygen_bond_angstrom": 1.991, "share_of_its_oxygens_on_Si": 0.35, "share_of_its_oxygens_on_Hf": 0.88}}, "Si_O_Si_bridges": 41, "oxygens_on_one_Si": 14, "O_O_bonds": 0}, "structure_from_the_learned_potentials": {"cell_angstrom": [10.5, 10.5, 28.0], "elements": "Si O Si O O O O O O Si O O O O Si Si O Si O Si O O O O Si O Si Si O O Si O O Si Si Si O O O Si O Si O O O Si Si Si Si O O O O O O O O O O O Si Si O O Si O O Si O O O O O O O Hf Hf O O Hf O O O Hf O O Hf O Hf O O Hf O Hf O O Hf Hf O O Hf O O Hf O O O O Hf Hf Hf O O O O O Hf O Hf O O O O O O O O Hf Hf O O O Hf Hf Hf O O O O O O Hf Hf O Li Mg Li Mg O O Mg O Li O Li O O Mg", "tags": "00010100001101010001111001111001111101100101001000011001000111011110001111212111112121212121211111221211212122221112212222211211122122121222122211111111111111", "positions_angstrom": [[9.522, 5.212, 6.52], [1.116, 10.161, 7.731], [8.882, 2.516, 6.514], [1.889, 9.573, 11.783], [2.77, 6.05, 5.688], [7.5, 4.301, 13.867], [8.828, 3.955, 5.736], [6.67, 3.954, 9.086], [2.35, 8.626, 5.806], [1.227, 9.735, 6.141], [10.407, 5.387, 12.037], [5.242, 5.308, 12.875], [7.623, 1.512, 6.246], [4.579, 8.464, 10.032], [9.323, 7.994, 6.46], [3.282, 4.463, 9.308], [2.025, 3.406, 5.425], [4.542, 7.228, 8.971], [2.175, 1.933, 7.476], [2.738, 0.387, 11.472], [8.452, 1.087, 10.67], [0.128, 1.226, 9.263], [2.208, 1.546, 12.457], [5.944, 7.46, 8.152], [6.15, 8.318, 6.772], [4.284, 0.033, 11.729], [9.051, 5.683, 11.292], [10.032, 7.939, 9.546], [2.637, 0.755, 9.878], [8.635, 5.38, 7.888], [1.447, 2.0, 6.019], [6.63, 9.76, 11.333], [6.092, 2.013, 10.933], [6.85, 8.19, 15.298], [6.727, 5.644, 13.316], [1.144, 1.731, 13.711], [1.71, 0.561, 5.298], [4.231, 3.171, 9.566], [4.846, 8.059, 12.553], [3.375, 7.465, 6.256], [9.518, 6.581, 5.678], [7.064, 0.852, 11.491], [7.717, 8.217, 6.352], [4.218, 5.806, 9.654], [3.365, 7.484, 7.882], [2.111, 4.739, 6.402], [1.116, 8.18, 11.925], [8.258, 4.146, 8.863], [6.875, 0.624, 7.413], [3.033, 4.495, 7.697], [9.944, 7.774, 7.966], [2.409, 7.966, 18.181], [10.482, 2.656, 13.09], [5.924, 9.937, 6.865], [8.842, 2.826, 8.111], [9.602, 9.415, 10.017], [4.935, 7.755, 5.801], [0.576, 4.932, 6.9], [10.242, 9.147, 5.772], [0.932, 7.645, 10.328], [9.224, 0.38, 9.43], [5.736, 2.684, 9.5], [5.98, 1.523, 8.405], [8.974, 6.962, 10.268], [5.071, 9.133, 11.429], [8.847, 4.335, 10.361], [10.241, 8.411, 12.71], [1.67, 0.915, 8.628], [10.326, 1.927, 6.142], [8.086, 10.448, 8.258], [1.978, 4.358, 10.19], [2.084, 7.01, 12.529], [7.353, 1.184, 13.055], [6.487, 6.812, 14.469], [1.533, 4.57, 22.697], [8.722, 1.585, 17.317], [8.538, 6.015, 21.167], [1.92, 2.433, 15.004], [3.422, 7.446, 15.275], [9.242, 7.246, 16.846], [8.068, 2.186, 15.375], [1.537, 0.343, 19.0], [6.781, 2.179, 20.691], [10.219, 4.502, 18.594], [1.526, 2.126, 22.635], [2.83, 4.921, 14.226], [3.282, 3.422, 22.274], [1.552, 4.857, 19.263], [6.783, 3.429, 22.278], [10.215, 0.239, 16.982], [5.036, 9.82, 22.694], [3.309, 4.142, 18.707], [10.28, 7.422, 20.676], [2.075, 6.913, 16.599], [7.047, 0.344, 16.854], [8.843, 8.513, 18.333], [6.412, 0.867, 14.939], [3.165, 9.716, 18.544], [6.786, 10.149, 20.881], [8.539, 9.827, 22.692], [6.972, 9.512, 18.372], [3.286, 4.893, 20.882], [4.953, 2.091, 15.019], [3.613, 3.636, 15.555], [10.282, 10.148, 20.87], [5.006, 5.066, 19.089], [3.281, 2.172, 20.686], [7.638, 3.275, 17.757], [5.036, 0.763, 21.172], [10.286, 8.676, 22.26], [1.534, 0.76, 21.159], [10.274, 2.176, 20.68], [0.66, 0.414, 14.519], [6.092, 9.448, 14.629], [8.571, 5.539, 19.086], [8.534, 2.134, 22.643], [5.036, 6.011, 21.17], [8.2, 5.675, 16.312], [3.287, 8.674, 22.264], [6.796, 7.427, 20.685], [3.289, 7.42, 20.681], [3.288, 10.145, 20.873], [5.03, 4.572, 22.702], [6.582, 8.126, 16.917], [5.108, 10.121, 18.947], [1.535, 7.379, 22.63], [3.018, 2.604, 17.41], [1.476, 1.242, 16.693], [7.185, 4.101, 15.922], [8.545, 7.383, 22.642], [6.785, 4.899, 20.888], [8.482, 8.401, 15.213], [8.534, 0.767, 21.165], [1.535, 6.006, 21.163], [3.826, 6.627, 13.555], [5.029, 2.129, 22.648], [5.34, 4.502, 16.123], [5.041, 7.38, 22.64], [8.535, 4.577, 22.699], [10.284, 4.893, 20.878], [10.415, 2.793, 17.509], [6.791, 8.677, 22.27], [10.281, 3.423, 22.27], [1.537, 9.82, 22.685], [8.462, 8.377, 11.822], [6.852, 4.556, 18.963], [0.589, 3.524, 11.282], [10.215, 9.86, 18.817], [2.872, 10.389, 16.746], [0.231, 5.902, 17.32], [8.624, 2.68, 13.505], [0.44, 7.854, 15.826], [1.482, 5.879, 10.962], [8.439, 0.509, 19.034], [1.118, 5.33, 13.439], [7.771, 6.188, 12.187], [2.932, 5.1, 16.987], [10.262, 9.162, 14.555]]}, "structure_after_r2SCAN": {"cell_angstrom": [10.5, 10.5, 28.0], "elements": "Si O Si O O O O O O Si O O O O Si Si O Si O Si O O O O Si O Si Si O O Si O O Si Si Si O O O Si O Si O O O Si Si Si Si O O O O O O O O O O O Si Si O O Si O O Si O O O O O O O Hf Hf O O Hf O O O Hf O O Hf O Hf O O Hf O Hf O O Hf Hf O O Hf O O Hf O O O O Hf Hf Hf O O O O O Hf O Hf O O O O O O O O Hf Hf O O O Hf Hf Hf O O O O O O Hf Hf O Li Mg Li Mg O O Mg O Li O Li O O Mg", "tags": "00010100001101010001111001111001111101100101001000011001000111011110001111212111112121212121211111221211212122221112212222211211122122121222122211111111111111", "positions_angstrom": [[9.522, 5.212, 6.52], [1.116, 10.161, 7.731], [8.882, 2.516, 6.514], [1.938, 9.561, 11.758], [2.77, 6.05, 5.688], [7.618, 4.206, 13.811], [8.828, 3.955, 5.736], [6.67, 3.954, 9.086], [2.35, 8.626, 5.806], [1.227, 9.735, 6.141], [10.492, 5.351, 11.998], [5.357, 5.218, 12.814], [7.623, 1.512, 6.246], [4.566, 8.474, 10.009], [9.323, 7.994, 6.46], [3.302, 4.453, 9.302], [2.025, 3.406, 5.425], [4.542, 7.228, 8.971], [2.175, 1.933, 7.476], [2.8, 0.361, 11.439], [8.475, 1.115, 10.637], [0.14, 1.235, 9.256], [2.302, 1.544, 12.404], [5.944, 7.46, 8.152], [6.15, 8.318, 6.772], [4.337, -0.008, 11.718], [9.124, 5.657, 11.281], [10.064, 7.949, 9.546], [2.669, 0.724, 9.847], [8.635, 5.38, 7.888], [1.447, 2.0, 6.019], [6.674, 9.754, 11.247], [6.111, 2.006, 10.937], [6.982, 8.076, 15.277], [6.827, 5.557, 13.302], [1.264, 1.693, 13.68], [1.71, 0.561, 5.298], [4.244, 3.163, 9.562], [4.99, 7.997, 12.49], [3.375, 7.465, 6.256], [9.518, 6.581, 5.678], [7.096, 0.837, 11.458], [7.717, 8.217, 6.352], [4.227, 5.803, 9.649], [3.365, 7.484, 7.882], [2.111, 4.739, 6.402], [1.194, 8.154, 11.892], [8.258, 4.146, 8.863], [6.875, 0.624, 7.413], [3.033, 4.495, 7.697], [9.944, 7.774, 7.966], [2.634, 7.862, 18.086], [10.609, 2.653, 13.094], [5.924, 9.937, 6.865], [8.842, 2.826, 8.111], [9.634, 9.425, 10.008], [4.935, 7.755, 5.801], [0.576, 4.932, 6.9], [10.242, 9.147, 5.772], [0.982, 7.646, 10.289], [9.239, 0.378, 9.416], [5.748, 2.679, 9.507], [5.98, 1.523, 8.405], [9.035, 6.951, 10.278], [5.135, 9.11, 11.392], [8.868, 4.326, 10.351], [10.327, 8.353, 12.694], [1.67, 0.915, 8.628], [10.326, 1.927, 6.142], [8.086, 10.448, 8.258], [1.997, 4.344, 10.178], [2.187, 6.986, 12.457], [7.436, 1.111, 13.017], [6.572, 6.71, 14.453], [1.801, 4.292, 22.631], [8.919, 1.446, 17.267], [8.806, 5.736, 21.101], [2.086, 2.353, 14.962], [3.578, 7.408, 15.176], [9.437, 7.074, 16.757], [8.26, 2.05, 15.313], [1.776, 0.179, 18.917], [7.049, 1.901, 20.625], [10.501, 4.378, 18.507], [1.794, 1.848, 22.568], [2.938, 4.881, 14.183], [3.55, 3.144, 22.208], [1.82, 4.827, 19.146], [7.051, 3.151, 22.212], [10.428, 0.114, 16.898], [5.304, 9.542, 22.628], [3.568, 4.072, 18.617], [10.548, 7.144, 20.61], [2.267, 6.818, 16.504], [7.261, 0.208, 16.813], [9.066, 8.342, 18.238], [6.578, 0.76, 14.929], [3.414, 9.602, 18.436], [7.054, 9.871, 20.814], [8.807, 9.548, 22.626], [7.204, 9.369, 18.333], [3.554, 4.615, 20.816], [5.151, 2.016, 15.015], [3.777, 3.579, 15.49], [10.55, 9.87, 20.804], [5.272, 4.971, 19.006], [3.549, 1.894, 20.62], [7.798, 3.112, 17.687], [5.304, 0.485, 21.106], [10.554, 8.397, 22.194], [1.802, 0.482, 21.093], [10.543, 1.898, 20.614], [0.784, 0.35, 14.427], [6.266, 9.349, 14.589], [8.855, 5.372, 18.999], [8.802, 1.856, 22.577], [5.304, 5.733, 21.104], [8.339, 5.517, 16.261], [3.555, 8.396, 22.198], [7.064, 7.149, 20.619], [3.558, 7.142, 20.615], [3.556, 9.867, 20.807], [5.298, 4.294, 22.636], [6.704, 8.019, 16.891], [5.348, 10.016, 18.897], [1.803, 7.1, 22.563], [3.217, 2.534, 17.342], [1.68, 1.142, 16.649], [7.328, 3.942, 15.865], [8.814, 7.105, 22.576], [7.053, 4.621, 20.822], [8.621, 8.241, 15.169], [8.802, 0.489, 21.099], [1.803, 5.728, 21.097], [3.943, 6.568, 13.471], [5.297, 1.851, 22.581], [5.507, 4.434, 16.048], [5.309, 7.101, 22.574], [8.803, 4.299, 22.632], [10.553, 4.615, 20.812], [10.63, 2.651, 17.476], [7.059, 8.398, 22.204], [10.549, 3.145, 22.204], [1.805, 9.542, 22.618], [8.519, 8.268, 11.92], [7.114, 4.485, 18.856], [0.684, 3.523, 11.307], [10.456, 9.687, 18.713], [3.107, 10.316, 16.656], [0.447, 5.725, 17.152], [8.741, 2.591, 13.447], [0.615, 7.763, 15.764], [1.531, 5.879, 10.921], [8.692, 0.322, 18.962], [1.212, 5.295, 13.411], [7.872, 6.163, 12.206], [3.169, 5.035, 16.913], [10.39, 9.104, 14.551]]}, "run_times": ["melt and quench of 2 cells with the learned potential PET-MAD, 64 runs (158 atoms): 2,810 to 4,881 s each on 4 vCPUs (AMD EPYC, Intel Xeon).", "r²SCAN relaxation, 128 runs (158 atoms): 86 to 916 s each on 16 vCPUs (AMD EPYC, Intel Xeon).", "HSE06 single point, 4 runs (158 atoms): 367 to 1,049 s each on 16 vCPUs (AMD EPYC, Intel Xeon)."]}